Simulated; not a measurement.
{"formula": "Y3ScS6", "space_group": "R-3", "property": "lattice thermal conductivity", "of": {"temperature_K": 300}, "method": {"name": "the phonons' Boltzmann equation with three-phonon, four-phonon and isotope scattering, and wave-like tunnelling between branches, on forces from r²SCAN", "program": "The DFT code, phono3py 4.13 and FourPhonon 1.3, with our own scripts for the force constants", "known_error": "In our test of r²SCAN near 300 K on 44 crystals that are bonded in three dimensions, it lay typically 13% above single crystals' measured values and 50% above polycrystals', and one in ten was off by a factor of 2."}, "notes": ["Y and Sc are ordered here on sites with like surroundings, over which a real sample may mix them at random. The conductivity is the ordered model's. Scattering by disorder is left out, so the disordered alloy's may be several times lower, above all where it mixes unlike masses.", "The conductivity is a mean over directions, for the perfect lattice as it is at 0 K, whether or not that survives to this temperature.", "The force constants were fitted to the forces in 70 randomly displaced supercells, with Born charges found by perturbation theory with r²SCAN.", "The strongest bonds set the cubic forces' share, which says little of a loosely held atom.", "The carriers' medians are weighted by the heat that each mode carries, and that of the free path needn't be the product of the other two. These medians follow whichever modes still carry the heat, so more scattering can raise them.", "Branches are counted from the lowest at each wavevector.", "The phonons' mesh has 375 wavevectors, and a listed mode's share of the heat is that of all its equivalent wavevectors together. The modes nearest Γ also stand for the longer waves that the mesh misses, so their shares, and those of the lowest frequencies, depend on the mesh.", "Tunnelling between branches is in the conductivity, and is left out of the shares of the heat and of the medians.", "An element's sites are numbered in the order in which the structure lists them.", "Wavevectors q are in the reciprocal axes of the conventional cell.", "The remaining notes are on the crystal's structure and ground state.", "The gap in r²SCAN is typically 20 to 30% too narrow, by our tests."], "caution": "The crystal's structure or ground state is in some doubt; see the notes after the results.", "values": {"conductivity_W_per_m_K": 5.1, "conductivity_by_axis_W_per_m_K": {"a": 5.4, "b": 5.4, "c": 4.5}, "isotopically_pure_conductivity_W_per_m_K": 5.1, "conductivity_in_100_nm_grains_W_per_m_K": 2.8, "conductivity_by_axis_within_one_100_nm_grain_W_per_m_K": {"a": 2.9, "b": 2.9, "c": 2.5}, "frequency_below_which_heat_is_carried_in_100_nm_grains_cm-1": {"50%": 58, "90%": 143}, "percent_of_heat_by_the_lowest_three_branches_in_100_nm_grains": 63, "lattice_thermal_diffusivity_mm2_per_s": 3.3, "isochoric_heat_capacity_MJ_per_m3_K": 1.54, "heat_carriers": {"median_free_path_nm": 96, "median_speed_km_per_s": 2.7, "median_lifetime_ps": 28, "percent_of_heat_capacity_that_carries_half_the_heat": 0.52}, "frequency_below_which_heat_is_carried_cm-1": {"50%": 45, "90%": 110}, "percent_of_heat_by_frequency_cm-1": {"0 to 20": 7, "20 to 40": 38, "40 to 60": 26, "60 to 80": 12, "80 to 100": 5, "100 to 120": 3, "120 to 140": 3, "140 to 160": 2, "over 160": 4}, "percent_of_heat_by_branch": {"1": 20, "2": 34, "3": 24, "4": 3, "5": 1, "6": 2, "7 to 60": 15}, "modes_that_carry_the_most_heat": [{"branch": 2, "at": "q = (1/5, 0, 0)", "equivalent_wavevectors": 6, "frequency_cm-1": 22, "speed_km_per_s": 3.1, "lifetime_ps": 150, "percent_of_heat": 8.3}, {"branch": 3, "at": "q = (1/5, 0, 0)", "equivalent_wavevectors": 6, "frequency_cm-1": 39, "speed_km_per_s": 5.5, "lifetime_ps": 44, "percent_of_heat": 7.5}, {"branch": 3, "at": "q = (0, 1/5, 1/5)", "equivalent_wavevectors": 6, "frequency_cm-1": 48, "speed_km_per_s": 5.5, "lifetime_ps": 34, "percent_of_heat": 4.5}, {"branch": 3, "at": "q = (1/5, 0, 1/5)", "equivalent_wavevectors": 6, "frequency_cm-1": 47, "speed_km_per_s": 5.3, "lifetime_ps": 26, "percent_of_heat": 3.3}, {"branch": 2, "at": "q = (1/5, 0, 1/5)", "equivalent_wavevectors": 6, "frequency_cm-1": 26, "speed_km_per_s": 3.1, "lifetime_ps": 71, "percent_of_heat": 3.0}, {"branch": 1, "at": "q = (1/5, 0, 0)", "equivalent_wavevectors": 6, "frequency_cm-1": 18, "speed_km_per_s": 2.6, "lifetime_ps": 70, "percent_of_heat": 2.7}, {"branch": 1, "at": "q = (0, 0, 1/5)", "equivalent_wavevectors": 2, "frequency_cm-1": 14, "speed_km_per_s": 2.8, "lifetime_ps": 210, "percent_of_heat": 2.1}, {"branch": 2, "at": "q = (0, 0, 1/5)", "equivalent_wavevectors": 2, "frequency_cm-1": 14, "speed_km_per_s": 2.8, "lifetime_ps": 210, "percent_of_heat": 2.1}], "heat_capacity_weighted_anharmonic_linewidth_percent_of_frequency": 1.3, "cubic_forces_at_classical_thermal_displacements_percent_of_harmonic": 18, "four_phonon_percent_of_heat_carrying_phonons_scattering": 4, "tunnelling_percent_of_conductivity": 6}, "structure": {"cell": {"a": 11.283, "c": 13.362}, "sites": [["Y", "18f", 0.0504, 0.2712, 0.2008], ["Sc", "3a", 0, 0, 0], ["Sc", "3b", 0, 0, 0.5], ["S", "18f", 0.0208, 0.2049, 0.398], ["S", "18f", 0.0309, 0.1912, 0.882]], "relaxed_in": "r²SCAN", "starting_structure": "a calculated one from the Alexandria database"}, "ground_state": {"method": "r²SCAN", "program": "dft", "energy_above_hull_meV_per_atom": 19, "magnetic_order": "none"}, "notes_on_the_results": {"notes": ["The conductivity would be 4% higher without four-phonon scattering, and unchanged in the relaxation-time approximation.", "Our own correction for the longest sound waves, which phono3py's mesh samples poorly, gives 16% of the conductivity.", "The grains' walls are taken to scatter every phonon. The conductivity in grains includes 0.30 W/(m K) of tunnelling, which was calculated again with the walls' scattering added to the modes' widths. The values by axis within one grain include tunnelling.", "Tunnelling isn't calculated again for the mean values without four-phonon scattering and with one isotope of each element, but is held at 0.31 W/(m K).", "By the fitted force constants, the lowest optical mode at Γ is 73 cm⁻¹, with 59% of its kinetic energy on Y and 36% on S (23% on S2 and 13% on S1); and the lowest mode of the waves that double the cell, at q = (1/2, 0, 1/2), is 52 cm⁻¹, with 57% of its kinetic energy on Y and 35% on S (25% on S1). A mode can be low because its atoms are heavy, so these shares needn't show which atom is held most loosely.", "A separate calculation of its harmonic spectrum, by frozen waves, found no imaginary mode at its own wavevectors.", "The remaining notes are on the crystal's structure and ground state.", "Another structure of this formula, one built by analogy with a form of Er₃ScS₆, in space group P2_1/m, lies 7 meV per atom below the crystal."]}, "run_times": {"this_property": ["Drawing of randomly displaced supercells: 2 s on 4 vCPUs (Intel Xeon).", "r²SCAN single point, 74 runs: from 6 s (60 atoms, 4 k-points) to 65 s (100 atoms, 2×2×2 k-mesh) on 16 vCPUs, summing to 26 min.", "r²SCAN DFPT permittivity and Born charges with their ground state (20 atoms, 32 k-points, further k-points of its own for the field's response): 42 s on 16 vCPUs (Intel Xeon).", "phono3py and FourPhonon, phonon Boltzmann transport with three-phonon scattering and randomly sampled four-phonon processes, after a fit of force constants to given forces (20 atoms, 375 three-phonon q-points): 4.1 min on 16 vCPUs (AMD EPYC).", "Together these used 8.3 vCPU-hours."]}}